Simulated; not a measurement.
{"property": "formation energy and charge levels of a defect in a 2D semiconductor or insulator", "host": "monolayer InSe (GaSe type)", "formula": "InSe", "defect": "Si on a site of In", "symbol": "Si_In", "series": ["Atoms on a site of In, in monolayer InSe, with what is put in changing", "Monolayers with Si on the site of a cation, with the host changing"], "method": "Plane-wave PAW DFT in our DFT code, on a free-standing monolayer that repeats only in its plane, with no symmetry and no vibrations. r²SCAN+rVV10 made 66 rough relaxations in a cell of 36 sites at one k-point, from different sites, remade bonds, random moves and net spins, and from the lowest neutral shapes among 120 relaxations in the learned potential PET-MAD and in another. r²SCAN+rVV10 relaxed the lowest few at each charge in the main cell of 144 sites at Γ, and HSE06, which has no dispersion here, relaxed the lowest few of those, and each charge's shape at the next. r²SCAN+rVV10 also tried HSE06's lowest. rev-vdW-DF2 relaxed only r²SCAN+rVV10's lowest, or failing that HSE06's. Each of these three functionals has its own lattice, which is held. Forces were brought under 0.025 eV/Å. The charges from −2 to +2 were tried. The screened hybrid is a single point on HSE06's structure. It is r²SCAN with a share of exact exchange that follows the sheet's calculated screening, from 14% at short range to 100% at long range. Spin–orbit coupling is only in the values that name it, which are single points with any moment along the normal. Each listed charge's lowest state in the main cell was tested by our DFT code's search for lower electronic states. A charged cell is corrected to a lone defect by our own form of the dielectric-slab correction (after Komsa and others, Phys. Rev. X 4, 031044), with r²SCAN+rVV10's static polarisabilities and the far atoms' potentials.", "lab_check_and_known_error": "This kind missed its lab check for levels, sites and ionisation energies, and passed it for the type of doping. The levels were measured by tunnelling in Mo and W dichalcogenides on substrates, while these sheets are free, and are themselves uncertain by 0.1 to 0.35 eV. With spin–orbit shifts added, HSE06's one-electron levels missed 21 measured depths by 0.30 eV on average (14% of the gap, against a mark of 10%), mostly by being shallower, and ordered 87% of clearly different pairs rightly. Its charge transition levels missed 12 by 0.29 eV (15%), the screened hybrid's by 0.27 (14%), and both ordered only 55% rightly. HSE06 had the measured type of doping in 24 of 26 cases, and the site, shape or spin in 10 of 14, some of them measured on thicker crystals, and two hosts' ionisation energies missed by 3% on average. Before doubtful measurements were set aside those were 25 of 29, 10 of 15 and, for three hosts, 6%. No formation energy was checked against a measurement. In r²SCAN+rVV10, and mostly in Mo and W dichalcogenides, a cell about twice as large moved formation energies and levels by 0.02 eV on average (under 1% of the mean energy or gap), though a shallow carrier's can move by 0.2. In that functional VASP repeated 49 formation energies to 0.02 eV on average (0.7% of their mean size), and 99 levels to under 0.01 eV (0.3% of the gap). In 59 cases from across this kind, a search with three times the starts found an HSE06 state that was over 0.1 eV lower (4% of a typical gap) at 10 of 195 charges, by up to 0.85 eV, though at none in a Mo or W dichalcogenide.", "definitions": "A defect counts as named while its guests stay near their sites and no other atom leaves its own by most of a bond. Other defects of the same atoms, such as swaps, weren't searched in full. Charge transition levels are thermodynamic, between the lowest shapes and spins found at each charge, and include the weakly screened energy of charging a sheet in vacuum. Of the band gaps, only the screened hybrid's and G₀W₀'s have that energy too, so a level just beyond another method's edge (a negative depth) can be inside a free sheet's gap. The screened hybrid's depths can be a few tenths of an eV too large, as its gap is mostly wider than G₀W₀'s and lacks spin–orbit coupling. A substrate or a dielectric would narrow the gap, and make donors and acceptors shallower. A carrier spreads over the cell if its mean weight on the outer half of the atoms is over 60% of that on all. A charge that is only such a carrier isn't counted, and a method that doesn't hold a charge has no value for its levels. A defect that is positive at mid-gap acts as a donor, and one that is negative as an acceptor, while a neutral one may still be a deep trap. There two charges are given where a level lies within 0.1 eV, and a neutral defect's spread carrier counts as given up. The screening length is 2π times the in-plane polarisability. One-electron levels are Kohn–Sham eigenvalues above that method's valence band, aligned by the far atoms with no charge correction. They're among the ten bands on either side of the last filled one, less those that spread over the cell. Without spin or spin–orbit coupling each holds two electrons. HSE06's solid reservoirs have r²SCAN+rVV10's cells, which are scaled to its own minimum unless they hold layers, chains or molecules. In a limit that is rich in one of the host's elements, the monolayer sets the other's, and no further compound is considered. A method in which the monolayer is unstable against its elements has no such limits. Heights count from the bent sheet, and nearest atoms are in Å from the defect's middle, with z along the normal. Moments are Hirshfeld's. A small v is a vacancy.", "notes": ["At the charge +2, r²SCAN+rVV10 didn't hold a further hole at the defect.", "At the charge -2, r²SCAN+rVV10 didn't hold a further electron at the defect."], "host_values": {"lattice_constants_Å": {"HSE06": [4.039], "r²SCAN+rVV10": [4.007], "rev-vdW-DF2": [4.049]}, "bonds_in_HSE06_Å": {"In–Se": [2.65], "In–In": [2.8]}, "band_gap_eV": {"HSE06": 2.27, "screened hybrid": 3.18, "r²SCAN+rVV10": 2.07, "rev-vdW-DF2": 1.46, "r²SCAN+rVV10 with spin–orbit coupling": 2.05, "G₀W₀ from r²SCAN, on HSE06's structure": 3.02}, "valence_band_from_the_vacuum_eV": {"HSE06": -6.43, "screened hybrid": -6.95, "r²SCAN+rVV10": -6.27, "rev-vdW-DF2": -6.16, "r²SCAN+rVV10 with spin–orbit coupling": -6.24}, "static_screening_length_in_r²SCAN+rVV10_Å": 40.1, "carriers_trapped_by_the_perfect_sheet": {"about": "In the same cells and methods, the sheet with no defect was searched for a pair of holes or of electrons that traps itself, from joined atoms and broken bonds, and in HSE06 for a single carrier, from a few distortions. A positive depth means that they are lower trapped than in the band, and a negative one that the state is metastable. No barrier to trapping was calculated, and none of this was checked against a measurement.", "states": [{"carriers": "a hole", "structure_in_HSE06": "No bond is made or broken. The largest moment is 0.09 μB, on Se.", "transition": "(+1/0)", "above_the_valence_band_eV": {"HSE06": -0.24, "screened hybrid": 0.2}}, {"carriers": "two holes", "structure_in_HSE06": "One In lies 1.09 Å outwards from a site of In, with 3 Se at 2.52 Å. One In lies 1.09 Å outwards from a site of In, with 3 Se at 2.52 Å. Those two sites are 2.80 Å apart, one above the other.", "transition": "(+2/0)", "above_the_valence_band_eV": {"HSE06": -0.41, "screened hybrid": -0.05, "r²SCAN+rVV10": -0.74}}]}, "formation_energy_eV_per_formula_unit": {"HSE06": -1.29, "r²SCAN+rVV10": -1.2, "rev-vdW-DF2": -0.89}}, "formation_energy_when_neutral_eV": {"caution": "Some of these results are doubtful; see the notes after them.", "from diamond-structure Si and solid In (I4/mmm)": {"HSE06": 1.84, "r²SCAN+rVV10": 1.89, "rev-vdW-DF2": 1.23}, "on the two limits": "They are lower bounds, since a guest's own compounds with the host's elements may form first, which can raise them by several eV.", "In-rich, with Si from diamond-structure Si": {"HSE06": 1.84, "r²SCAN+rVV10": 1.89, "rev-vdW-DF2": 1.23}, "Se-rich, with Si from diamond-structure Si": {"HSE06": 0.55, "r²SCAN+rVV10": 0.69, "rev-vdW-DF2": 0.35}, "notes_on_the_results": {"caution": ["A carrier spreads over the cell, so this value depends on the cell's size. In r²SCAN+rVV10 it moves by +0.30 eV from Γ to the zone's boundary."]}}, "charge_with_the_Fermi_level_at_mid_gap": {"HSE06": "+1", "screened hybrid": "+1", "r²SCAN+rVV10": "+1", "rev-vdW-DF2": "+1"}, "charges_stable_within_the_gap": {"HSE06": [1, 0], "screened hybrid": [1, 0, -1]}, "charge_transition_levels": [{"transition": "(+1/0)", "caution": "Some of these results are doubtful; see the notes after them.", "from_the_vacuum_eV": {"HSE06": -4.57, "screened hybrid": -4.54, "r²SCAN+rVV10": -4.59, "rev-vdW-DF2": -5.06, "r²SCAN+rVV10 with spin–orbit coupling": -4.58}, "above_the_valence_band_eV": {"HSE06": 1.86, "screened hybrid": 2.41, "r²SCAN+rVV10": 1.68, "rev-vdW-DF2": 1.09, "r²SCAN+rVV10 with spin–orbit coupling": 1.66}, "below_the_conduction_band_eV": {"HSE06": 0.41, "screened hybrid": 0.77, "r²SCAN+rVV10": 0.39, "rev-vdW-DF2": 0.37, "r²SCAN+rVV10 with spin–orbit coupling": 0.39}, "notes_on_the_results": {"caution": ["A carrier spreads over the cell, so this is a shallow, band-like level whose depth is mostly set by the cell's size, above all in the screened hybrid. In r²SCAN+rVV10 it moves by +0.30 eV from Γ to the zone's boundary."]}}, {"transition": "(0/-1)", "caution": "Some of these results are doubtful; see the notes after them.", "from_the_vacuum_eV": {"HSE06": -3.83, "screened hybrid": -3.92, "r²SCAN+rVV10": -3.93, "r²SCAN+rVV10 with spin–orbit coupling": -3.93}, "above_the_valence_band_eV": {"HSE06": 2.6, "screened hybrid": 3.03, "r²SCAN+rVV10": 2.34, "r²SCAN+rVV10 with spin–orbit coupling": 2.31}, "below_the_conduction_band_eV": {"HSE06": -0.33, "screened hybrid": 0.15, "r²SCAN+rVV10": -0.27, "r²SCAN+rVV10 with spin–orbit coupling": -0.27}, "notes_on_the_results": {"caution": ["A carrier spreads over the cell at one of the two charges, so this value depends on the cell's size. In r²SCAN+rVV10 it moves by -0.28 eV from Γ to the zone's boundary. At the charge -1 the carrier is lower when spread over the cell in HSE06, where a higher state that holds it is counted."]}}], "agreement_of_the_methods": "HSE06, r²SCAN+rVV10 and rev-vdW-DF2 agree on the sign of the formation energy from the elements, and span 0.66 eV, or 35% of the largest. HSE06, screened hybrid, r²SCAN+rVV10 and rev-vdW-DF2 agree on its charge at mid-gap. From the vacuum, the 4 functionals' (+1/0) levels span 0.52 eV, or 23% of HSE06's gap. From the vacuum, the 3 functionals' (0/-1) levels span 0.10 eV, or 4% of HSE06's gap.", "states": [{"charge": 1, "method": "HSE06", "net_spin_μB": 0, "structure": "One Si lies on a site of In, with 3 Se at 2.33 Å and 1 In at 2.65 Å.", "Bader_charges_e": ["Si +1.41"], "one_electron_levels_in_the_gap_eV": {"HSE06": [], "r²SCAN+rVV10 with spin–orbit coupling": []}, "charge_correction_eV": 0.68, "nearest_atoms": ["Si 0.00 0.00 1.33", "Se 1.80 -1.04 2.38", "Se -1.80 -1.04 2.38", "Se 0.00 2.08 2.38", "In 0.00 0.00 -1.32", "In -2.10 3.48 1.30", "In 2.10 3.48 1.30", "In -4.06 0.07 1.30", "In 1.97 -3.56 1.30", "In -1.97 -3.56 1.30", "In 4.07 0.07 1.30"]}, {"charge": 0, "method": "HSE06", "net_spin_μB": 1, "structure": "One Si lies on a site of In, with 3 Se at 2.33 Å and 1 In at 2.66 Å.", "Bader_charges_e": ["Si +1.39"], "electrons_spread_over_the_cell": 1, "one_electron_levels_in_the_gap_eV": {"HSE06": [], "r²SCAN+rVV10 with spin–orbit coupling": []}, "nearest_atoms": ["Si 0.00 0.00 1.34", "Se 1.81 -1.05 2.38", "Se -1.81 -1.05 2.38", "Se 0.00 2.09 2.38", "In 0.00 0.00 -1.31", "In -2.09 3.48 1.31", "In 2.09 3.49 1.31", "In -4.06 0.07 1.31", "In -1.97 -3.56 1.31", "In 1.97 -3.56 1.31", "In 4.07 0.07 1.30"], "next_states_found": [{"higher_by_eV": {"HSE06": 0.21}, "net_spin_μB": 1, "structure": "One Si lies 0.10 Å sideways from a site of In, with 3 Se at 2.38 (×2) and 2.46 Å and 1 In at 2.73 Å."}]}, {"charge": -1, "method": "HSE06", "net_spin_μB": 0, "structure": "One Si lies 0.06 Å outwards and 0.28 Å sideways from a site of In, with 3 Se at 2.45 (×2) and 2.57 Å and 1 In at 2.84 Å. The sheet bends by 0.2 Å across the cell.", "Bader_charges_e": ["Si +0.83"], "one_electron_levels_in_the_gap_eV": {"HSE06": ["0.03: filled, 67% on Se, 32% on In", "0.07: filled, 66% on Se, 34% on In", "0.11: filled, 67% on Se, 31% on In", "1.53: filled, 49% on Se, 35% on In, 16% on Si"], "r²SCAN+rVV10 with spin–orbit coupling": ["0.05 (×4): filled", "0.12 (×2): filled", "1.50 (×2): filled"]}, "charge_correction_eV": 0.68, "nearest_atoms": ["Si 0.00 0.00 1.39", "Se -1.80 -1.28 2.44", "Se 1.79 -1.29 2.45", "Se -0.01 2.05 2.94", "In -0.02 -0.92 -1.29", "In 1.93 3.17 1.52", "In -1.96 3.17 1.51", "In -1.96 -3.63 1.14", "In 1.93 -3.63 1.15", "In 3.95 -0.24 1.26", "In -3.97 -0.24 1.25"], "next_states_found": [{"higher_by_eV": {"HSE06": 0.01}, "net_spin_μB": 0, "structure": "One Si lies 0.11 Å inwards and 0.15 Å sideways from a site of In, with 2 Se at 2.43 Å and 1 In at 2.68 Å. From it, that site's other neighbours are 1 Se at 3.27 Å. The sheet bends by 0.3 Å across the cell."}]}], "lowest_neutral_shapes_of_the_search": [{"method": "r²SCAN+rVV10, roughly, in the small cell", "above_the_lowest_eV": 0.0, "net_spin_μB": 1, "structure": "One Si lies 0.05 Å outwards and 0.27 Å sideways from a site of In, with 3 Se at 2.41 and 2.45 (×2) Å and 1 In at 2.69 Å."}, {"method": "r²SCAN+rVV10, roughly, in the small cell", "above_the_lowest_eV": 0.06, "net_spin_μB": 1, "structure": "One Si lies 0.09 Å outwards and 0.15 Å sideways from a site of In, with 3 Se at 2.40 (×2) and 2.44 Å and 1 In at 2.73 Å."}, {"method": "r²SCAN+rVV10, roughly, in the small cell", "above_the_lowest_eV": 0.08, "net_spin_μB": 1, "structure": "One Si lies 0.08 Å outwards and 0.10 Å sideways from a site of In, with 3 Se at 2.30 and 2.34 (×2) Å and 1 In at 2.65 Å."}], "run_times": ["r²SCAN+rVV10 single point in our DFT code (36 atoms): 12 s on 4 vCPUs (AMD EPYC).", "r²SCAN+rVV10 rough relaxations of the search, up to eight in turn, in our DFT code, 16 runs (36 atoms): 52 to 1,628 s each on 4 vCPUs (AMD EPYC, Intel Xeon).", "relaxations with a learned potential, and not DFT (36 atoms): 4 s on one shared H100.", "relaxations with the learned potential PET-MAD, and not DFT (36 atoms): 61 s on 16 vCPUs (Intel Xeon).", "r²SCAN+rVV10 single point in our DFT code, 5 runs (144 atoms): 79 to 196 s each on 16 vCPUs (AMD EPYC).", "r²SCAN+rVV10 relaxation in our DFT code, 9 runs (144 atoms): 177 to 1,911 s each on 16 vCPUs (AMD EPYC, Intel Xeon).", "r²SCAN+rVV10 relaxation in our DFT code, in which at least one calculation stopped for want of memory (144 atoms): 453 s on 16 vCPUs (AMD EPYC).", "r²SCAN+rVV10 relaxation in our DFT code (144 atoms): 23 s on one H200.", "HSE06 single point in our DFT code (144 atoms): 15 s on one H200.", "HSE06 relaxation in our DFT code, 7 runs (144 atoms): 15 to 33 s each on one H200.", "HSE06 relaxation in our DFT code (144 atoms): 23 s on one H100.", "HSE06 search for a lower electronic state in our DFT code, 3 runs (144 atoms): 46 to 58 s each on one H200.", "r²SCAN+rVV10 search for a lower electronic state in our DFT code, 2 runs (144 atoms): 319 to 553 s each on 16 vCPUs (AMD EPYC).", "screened hybrid single point in our DFT code (144 atoms): 53 s on one H200.", "screened hybrid single point with a search for a lower electronic state in our DFT code, 3 runs (144 atoms): 67 to 162 s each on one H200.", "rev-vdW-DF2 single point in our DFT code (144 atoms): 48 s on 16 vCPUs (AMD EPYC).", "rev-vdW-DF2 relaxation with a search for a lower electronic state in our DFT code, 3 runs (144 atoms): 127 to 412 s each on 16 vCPUs (AMD EPYC).", "r²SCAN+rVV10 spin–orbit single point in our DFT code (144 atoms): 18 s on one H200.", "r²SCAN+rVV10 spin–orbit single point with a search for a lower electronic state in our DFT code, 3 runs (144 atoms): 17 to 47 s each on one H200.", "HSE06 search for a lower electronic state in our DFT code, in which at least one calculation stopped for want of memory (144 atoms): 1,173 s on 16 vCPUs (AMD EPYC).", "HSE06 search for a lower electronic state in our DFT code (144 atoms): 1,221 s on 60 vCPUs (AMD EPYC).", "r²SCAN+rVV10 search for a lower electronic state in our DFT code, in which at least one calculation stopped for want of memory (144 atoms): 218 s on 16 vCPUs (AMD EPYC).", "r²SCAN+rVV10 search for a lower electronic state in our DFT code (144 atoms): 26 s on one H200."]}